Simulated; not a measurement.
{"formula": "HfPd5Ge", "space_group": "P4/mmm", "property": "optical response and colour of a metal", "method": {"name": "r²SCAN", "program": "dft", "known_error": "In our tests on 21 metals, its reflectance near 633 nm missed the measured one by 4 percentage points in the median, but by 19 to 28 in copper, TiN and AuAl₂, and in an earlier test by 38 in VN."}, "notes": ["The spectrum is that of independent particles, without local fields or spin–orbit coupling. The free electrons' damping isn't calculated, but taken as 0.1 eV. The transitions between bands are smeared by 0.1 eV, and their lifetimes, which would smooth peaks and dips, are left out.", "A reflectance is a flat surface's at normal incidence, and the colour is that of its mirror reflection in daylight. They and ε are means over polarisations. The film is free-standing and has that mean ε, and the sunlight is AM1.5G. The sphere is far smaller than the wavelength, and a value for a range is a mean over photon energy.", "The lowest plasmon is taken as the first energy at which ε₁ rises through zero with an ε₂ under 2, or under 5 if that zero is sharp."], "structure": {"cell": {"a": 4.011, "c": 6.963}, "sites": [["Hf", "1a", 0, 0, 0], ["Pd", "1c", 0.5, 0.5, 0], ["Pd", "4i", 0, 0.5, 0.282], ["Ge", "1d", 0.5, 0.5, 0.5]], "relaxed_in": "r²SCAN", "starting_structure": "a calculated one from the Alexandria database"}, "values": {"unscreened_plasma_energy_of_free_electrons_eV": 2.94, "least_unscreened_plasma_energy_over_polarisations_eV": 2.83, "polarisation_of_plasmon_and_onset": "none, as they are those of the mean ε", "lowest_plasmon_eV": null, "interband_onset_eV": null, "reflectance_percent": {"450 nm": 60, "550 nm": 60, "633 nm": 59, "650 nm": 59}, "permittivity_at_633_nm": {"ε1": 12, "ε2": 36}, "interband_ε2": {"0.5 eV": 8.4, "0.75 eV": 16, "1 eV": 17, "1.25 eV": 23, "1.5 eV": 30, "2 eV": 35, "3 eV": 17, "5 eV": 8.1}, "colour_CIELAB": {"L*": 82, "a*": -2, "b*": 0, "C*": 2}, "sunlight_absorbed_by_an_opaque_piece_percent": 44, "daylight_through_a_10_nm_film_percent": 13, "width_of_hyperbolic_range_eV": 0.0, "absorption_of_a_small_sphere_in_water_um2_per_um3": {"400 to 700 nm": 11, "700 to 1350 nm": 2.5}, "mean_interband_ε2_from_800_to_2500_nm": 19}, "ground_state": {"method": "r²SCAN", "program": "dft", "energy_above_hull_meV_per_atom": 0, "magnetic_order": "none"}, "notes_on_the_results": {"notes": ["The free electrons' plasma energy is 2.94 eV (3.0 across c and 2.8 along c). The mean ε₁ first rises through zero at 0.46 eV, but with an ε₂ of 16 that is too damped to count as a plasmon. The mean ε has no plasmon up to 24 eV.", "Up to 8 eV, the mean ε₂ of the transitions between bands has a local peak of 36 at 2.0 eV. It is already over 1 at 0.3 eV, the lowest energy that is looked at, so no onset is given.", "At 633 nm, depending on the polarisation, it reflects 60% across c and 58% along c, a contrast of 2 points.", "The absorption of a small sphere of it in water has no strong, clear peak between 0.5 and 5 eV, but rises to 61 μm² per μm³ by 5 eV. The sphere's plasmon needs ε₁ near −3.5 and a small ε₂.", "From 3.24 eV to 3.84 eV, ε₁ is negative for one polarisation and positive for another, and that is the widest of several such stretches. But to count as hyperbolic it has to be larger in size than ε₂ in both, and no such range is 0.05 eV wide. Within that stretch it comes nearest at 3.64 eV, where ε is 2.4 + 13i across c and −6.6 + 11i along c."]}, "run_times": {"this_property": ["r²SCAN single point with independent-particle optics (7 atoms, 512 k-points, 65 empty bands, k·p interpolation between the k-points): 20 min on 4 vCPUs (AMD EPYC)."]}}